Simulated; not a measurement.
{"formula": "Zn5SeS4", "space_group": "I-4m2", "property": "point defect", "of": {"defect": "Al on Zn's site", "site": ["Zn", "4e", 0, 0, 0.4022]}, "method": {"name": "r²SCAN supercell at one k-point, searched from several starting structures in PBEsol, corrected for its size, and set against HSE06's band edges", "program": "VASP 6.6.1, with our DFT code for the band edges and the permittivity, and pydefect 0.10.1 for the correction", "known_error": "Twenty donors' levels were 0.15 eV from measured ones on average, but the seven deeper than 0.1 eV were 0.4 off and the worst 1.4; formation energies were 0.5 eV off for Schottky and Frenkel pairs, nearly all in halides, and a like calculation of neutral oxygen vacancies was 0.8 eV off."}, "notes": ["Charges from +1 to −1 were calculated, in a supercell of 90 atoms whose images lie 11.6 Å apart. There, at one mean-value k-point, away from Γ, VASP relaxed twelve defect structures with PBEsol, and then, with r²SCAN, the best at each charge that the defect held. A relaxation stops, often at its first step in the second functional, once it is predicted to gain under 4 meV more in the first or 8 meV in the second, and that gain is counted. One that runs out of steps may have up to 50 meV left. The size correction (after Kumagai and Oba) uses a static permittivity of 8.7. Of three sites it is on the one that is lowest at a charge of +1, by 0.00 and 0.07 eV in PBEsol. Its other charges were started only there, and on another site its levels may differ.", "The remaining notes are on the crystal's structure and ground state.", "The gap in r²SCAN is typically 20 to 30% too narrow, by our tests."], "caution": "Some of these results are doubtful; see the notes after them.", "values": {"host_band_gap_eV": 3.05, "stable_charges": [1, 0], "transition_levels": [{"charges": "+1/0", "above_valence_band_eV": 3.01, "below_conduction_band_eV": 0.03, "kind": "shallow donor"}], "formation_energy_with_fermi_level_at_valence_band_top_eV": {"+1": -1.79, "0": 1.22, "-1": 4.72}, "formation_energy_with_fermi_level_in_mid_gap_eV": -0.27, "growth_for_these_energies": {"favours_the_defect": "most", "chemical_potentials_from_elements_at_0_K_eV": {"Al": -0.28, "Zn": 0.0}, "in_equilibrium_with": ["the phases into which the crystal would decompose, in its place", "elemental Zn", "solid ZnS from the Materials Project", "solid ZnAl₂S₄ from the Materials Project"]}}, "structure": {"cell": {"a": 3.851, "c": 27.201}, "sites": [["Zn", "2a", 0, 0, 0], ["Zn", "4e", 0, 0, 0.1957], ["Zn", "4e", 0, 0, 0.4022], ["Se", "2c", 0, 0.5, 0.25], ["S", "4f", 0, 0.5, 0.0489], ["S", "4f", 0, 0.5, 0.6468]], "relaxed_in": "r²SCAN", "starting_structure": "a calculated one from the Materials Project"}, "ground_state": {"method": "r²SCAN", "program": "our DFT code", "energy_above_hull_meV_per_atom": 6, "magnetic_order": "none"}, "notes_on_the_results": {"notes": ["Aligned by the mean electrostatic potential, HSE06's valence-band top lies 0.41 eV below r²SCAN's, and its conduction-band bottom 0.20 eV above r²SCAN's, whose gap is 2.43 eV with the supercell's settings. Unless it is said below, a deep level stays put while those edges move, so its depth changes by that edge's shift.", "The level (+1/0) is shallow: no deeper state of its electron was found by a search that began in PBEsol, and a hydrogen-like model with a calculated band mass of 0.19 free-electron masses binds it by roughly 0.034 eV. No negative state was found to be stable in the gap (though the crossing (+1/−1) lies only 0.21 eV inside the conduction band).", "At a charge of +1, it has 4 S at 2.27 Å, where Zn had 4 S at 2.34 Å.", "At a charge of −1 it or the atoms near it can rearrange, but the best such structure that was found misses being stable by 0.45 eV where it comes nearest: it has 4 S at 2.31 to 2.63 Å and 2 Zn at 2.65 to 2.69 Å, where Zn had 4 S at 2.34 Å, and lies 0.6 Å off the site, and 2 Zn atoms have moved 0.8 Å towards the defect's site.", "These energies put the crystal 6 meV per atom above its competing phases of other formulas, which is within the functional's error, so it is taken as level with them, which narrows the chemical potentials' range or fixes them.", "With the Fermi level less than 1.79 eV above the valence-band top its energy is below zero, so it would form until it had pushed the Fermi level back.", "Only the nearest neighbours are listed, so longer bonds may be left out. HSE06 often makes so wide a gap too narrow, by a few tenths of an eV or, in the widest, by over 2 eV, so levels may lie further from one edge or both than is given, and one just inside the true gap may be missed. The edges' error also passes into the formation energies of charged states, and of those with a shallow or localised carrier."]}, "run_times": {"this_property": ["Our DFT code, r²SCAN single point (10 atoms, 49 k-points): 9 s on 4 vCPUs (AMD EPYC).", "Our DFT code, HSE06 single point (10 atoms, 49 k-points): 41 s on 16 vCPUs (AMD EPYC).", "Our DFT code, r²SCAN single point with band energies (10 atoms, 144 k-points, bands at 4 k-points): 14 s on 4 vCPUs (AMD EPYC).", "Our DFT code, r²SCAN DFPT Γ-point phonons, permittivity and Born charges with their ground state (10 atoms, 81 k-points, further k-points of its own for the field's response): 33 s on 16 vCPUs (AMD EPYC).", "pydefect, finite-size charge corrections, 11 runs: 2 to 3 s each on 4 vCPUs (AMD EPYC), summing to 26 s.", "Its runs, timed or not, include those on the perfect crystal, and any on an element, but not those behind its hull of competing phases."]}}